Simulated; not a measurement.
{"formula": "Cs4HBr2F", "space_group": "P2/m", "property": "electric field gradients and quadrupole couplings", "method": {"name": "r²SCAN+rVV10", "program": "dft", "known_error": "In our tests on 74 crystals, 83 quadrupole couplings of various elements lay typically 10% from the measured ones, and within 25% four times in five, though small ones can be far off."}, "notes": ["The gradients are for atoms at rest. Vzz is the tensor's principal value of largest size. A coupling is the size of eQVzz/h, for the isotope's tabulated quadrupole moment Q (Stone, IAEA, INDC(NDS)-0833, 2021). A site's number counts its element's sites in the structure's order.", "Our tests had no ²H.", "The remaining notes are on the crystal's structure and ground state.", "The gap in r²SCAN+rVV10 is typically 20 to 30% too narrow, by our tests."], "caution": "Some of these results are doubtful; see the notes after them.", "values": {"sites": {"Cs1": {"Vzz_1e21_V_per_m2": -0.38, "asymmetry": 0.57, "isotope": "133Cs", "quadrupole_coupling_size_MHz": 0.032, "highest_NQR_line_MHz": 0.007}, "Cs2": {"Vzz_1e21_V_per_m2": -0.44, "asymmetry": 0.76, "isotope": "133Cs", "quadrupole_coupling_size_MHz": 0.036, "highest_NQR_line_MHz": 0.007}, "H": {"Vzz_1e21_V_per_m2": -0.031, "asymmetry": 0.21, "isotope": "2H", "quadrupole_coupling_size_MHz": 0.0022, "highest_NQR_line_MHz": 0.0017}, "Br1": {"Vzz_1e21_V_per_m2": 2.51, "asymmetry": 0.29, "Vzz_axis": "at 49° to its shortest bond (to Cs)", "isotope": "79Br", "quadrupole_coupling_size_MHz": 18.8, "highest_NQR_line_MHz": 9.52}, "Br2": {"Vzz_1e21_V_per_m2": 2.29, "asymmetry": 0.25, "Vzz_axis": "at 47° to its shortest bond (to Cs)", "isotope": "79Br", "quadrupole_coupling_size_MHz": 17.1, "highest_NQR_line_MHz": 8.63}, "F": {"Vzz_1e21_V_per_m2": 0.189, "asymmetry": 0.81}}}, "structure": {"cell": {"a": 8.052, "b": 4.647, "c": 8.26, "beta": 108.9}, "sites": [["Cs", "2m", 0.2728, 0, 0.797], ["Cs", "2n", 0.2437, 0.5, 0.2041], ["H", "1a", 0, 0, 0], ["Br", "1f", 0, 0.5, 0.5], ["Br", "1g", 0.5, 0, 0.5], ["F", "1e", 0.5, 0.5, 0]], "relaxed_in": "r²SCAN+rVV10", "starting_structure": "a calculated one from the Alexandria database"}, "ground_state": {"method": "r²SCAN+rVV10", "program": "dft", "energy_above_hull_meV_per_atom": 52, "magnetic_order": "none"}, "notes_on_the_results": {"notes": ["By Löwdin's projections, Br1's p orbital along the axis of Vzz holds 1.79 electrons, and the two across it 1.82 each on average; Br2's p orbital along the axis of Vzz holds 1.77 electrons, and the two across it 1.81 each on average. These counts move charge from anions to cations, so they compare only between sites with like neighbours, and to about 0.03 electron. In our tests an imbalance of under 0.2 electron followed the gradient poorly.", "Where the asymmetry is near 1, Vzz's sign and axis say little."]}, "run_times": {"this_property": ["r²SCAN+rVV10 single point with electric field gradients (8 atoms, 140 k-points): 26 s on 4 vCPUs (Intel Xeon).", "r²SCAN+rVV10 single point (8 atoms, 140 k-points): 30 s on 4 vCPUs (Intel Xeon).", "Together these used 3.7 vCPU-minutes."]}}